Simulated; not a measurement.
{"fragment": "CHCHNH2", "formula": "C2H4N", "face": "NiAl(110)", "about": "Part of a network of reactions for the thermal atomic layer deposition of NiAl on itself. The slab was cut from the crystal at rev-vdW-DF2's lattice (a = 2.881 Å), and is 6.2 Å thick, with its lowest 50% of atoms held and Al and Ni outermost. In rev-vdW-DF2 it had the lowest surface energy of 8 endings of 5 low-index faces that aren't polar, each in its smallest cell, at chemical potentials midway between those of the film's equilibria with its two neighbouring solids. In rev-vdW-DF2's tests of this slab with Cl, CO and an adatom, a finer k-mesh than the energies' moved an energy of adsorption by up to 0.02 eV (1.2%), a wider cell (where the site was the same) by 0.01 eV (1.1%), and more held layers by 0.04 eV (2.9%), where the percentages are of those energies' mean size.", "method": "Plane-wave PAW DFT. rev-vdW-DF2 made the structures and vibrations, from starts that learned potentials proposed, and r²SCAN+rVV10, optB88-vdW and RPBE are single points on those structures. optB88-vdW is close kin to rev-vdW-DF2, so their agreement shows little, and RPBE has no dispersion, so it binds large fragments too weakly. A star marks what is adsorbed. Each fragment is alone in its cell on a clean face, where a film that grows is crowded and rough. Energies are electronic, with no zero-point energy unless they say so. The slab is Al32Ni32, with its lowest 32 atoms held, in a cell of 0.94 nm² by 22.5 Å, with a dipole correction. Its k-mesh is 2×2 shifted for structures and 3×3 for energies, which are extrapolated from a Gaussian smearing of 0.2 eV. Each energy had a search for lower electronic states. rev-vdW-DF2's also tested for a magnet, and the other methods have spin only where it found one. Free molecules and solids were relaxed in rev-vdW-DF2 too, in cells and meshes of their own, and each method has one cutoff for them and the slab. Atoms count as bonded within 1.22 times the sum of their covalent radii plus 0.1 Å, and hollows of different stacking aren't told apart. Wavenumbers are with the slab held still, so by the reduced mass the stretch of a bond to one of its atoms is too low, by up to about half where that atom is much the lighter.", "search": "The learned potential PET-MAD relaxed 112 starts, which were made by docking it at random sites. It then tried 64 changes to the lowest. Another learned potential relaxed 144 more starts. DFT relaxed 5 of the proposed structures.", "known_errors": ["Against 9 binding energies of H, O and small molecules on Ru, Rh and Ir, derived from measurements, the mean absolute error was 0.33 eV (29% of the mean size) in rev-vdW-DF2, 0.49 (43%) in r²SCAN+rVV10, 0.33 (29%) in optB88-vdW and 0.29 (25%) in RPBE. In rev-vdW-DF2, all of them were too strong. RPBE's error is mostly that of NH₃ and two alkanes, which it binds too weakly or not at all. In rev-vdW-DF2, 7 differences between them of over 0.2 eV (0.61 on average) were 25% off, and 100% had the right sign. So rev-vdW-DF2 missed our pass mark (0.2 eV and 25%, with differences under 50% off and 85% right in sign). Trends between faces are barely tested. No measured case had a halogen, a precursor or a large ligand, or was on Mo or a compound.", "A random 75 early fragments were searched again, about three times as hard and from another seed. In rev-vdW-DF2 that found a state over 0.1 eV lower (3% of a mean formation energy) in 6 of them, by at most 0.8 eV. The larger ones among them had had about 50 to 65 starts on PET-MAD, where later ones have 112."], "formation_energy_eV": {"reaction": "2 CH4(g) + NH3(g) → CHCHNH2* + 3.5 H2(g)", "rev-vdW-DF2": 2.28, "r²SCAN+rVV10": 2.41, "optB88-vdW": 2.28, "RPBE": 3.5, "range": "1.22 eV, 47% of their mean size (0.13 eV without RPBE)", "signs": "agree"}, "in_rev-vdW-DF2": {"bonded": "C to 1 Al and 1 Ni; C to 1 Ni; N to 1 Al", "bonds_to_the_slab_Å": {"C1–Al(s)": [1.99], "C1–Ni(s)": [2.1], "C3–Ni(s)": [2.05], "N5–Al(s)": [2.04]}, "own_bonds_Å": {"C1–H2": 1.11, "C1–C3": 1.41, "C3–H4": 1.09, "C3–N5": 1.48, "N5–H6": 1.03, "N5–H7": 1.03}, "bader_charge_e": -1.01, "bader_charges_e": {"C1": -0.77, "H2": 0.02, "C3": 0.14, "H4": 0.04, "N5": -1.19, "H6": 0.38, "H7": 0.38}, "work_function_eV": {"clean": 4.89, "with_it": 3.92}, "d_band_centre_of_the_bonded_atoms_when_clean_eV": -1.53, "largest_move_of_a_slab_atom_Å": 0.23, "poses_and_their_eV_above_it_on_the_structures_mesh": [["C to 1 Al and 1 Ni; C to 1 Ni; N to 1 Al", 0.0], ["C to 1 Al and 2 Ni; C to 1 Ni; N to 1 Al", 0.02], ["C to 1 Al and 1 Ni; N to 1 Al", 0.17], ["C to 1 Al and 2 Ni", 0.35]], "structure_Å": "C1 0.00 0.00 1.44; H2 0.95 0.33 1.90; C3 -0.47 -1.24 1.92; H4 0.08 -1.80 2.69; N5 -1.93 -1.45 1.97; H6 -2.39 -0.77 2.59; H7 -2.14 -2.40 2.31; Al(s) -0.96 1.05 0.05; Ni(s) 0.12 -1.50 -0.02; Al(s) -2.58 -1.42 0.03"}, "run_times": ["a search for a fragment's poses with the learned potential PET-MAD (71 atoms): 434 s on 16 vCPUs (AMD EPYC).", "relaxations with a learned potential, and not DFT (71 atoms): 20 s on one shared H100.", "rev-vdW-DF2 relaxation of a slab, 6 runs (64 to 71 atoms): 23 to 118 s each on 16 vCPUs (AMD EPYC, Intel Xeon).", "rev-vdW-DF2 single point on a slab, with a search for lower electronic states, 4 runs (64 to 71 atoms): 11 to 244 s each on 16 vCPUs (AMD EPYC).", "r²SCAN+rVV10 single point on a slab, with a search for lower electronic states, 2 runs (64 to 71 atoms): 71 to 123 s each on 16 vCPUs (AMD EPYC).", "optB88-vdW single point on a slab, with a search for lower electronic states, 2 runs (64 to 71 atoms): 18 to 46 s each on 16 vCPUs (AMD EPYC).", "RPBE single point on a slab, with a search for lower electronic states, 2 runs (64 to 71 atoms): 17 to 30 s each on 16 vCPUs (AMD EPYC).", "rev-vdW-DF2 force constants of an adsorbate by finite differences in the DFT code, 2 runs (71 atoms): 263 to 341 s each on 16 vCPUs (AMD EPYC)."]}